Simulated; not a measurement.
{"material": "amorphous SiO₂/largely crystalline HfO₂ with an oxide layer of V", "family": "dipole layers between amorphous silica and largely crystalline hafnia", "design": {"dopant": "V", "codopant": null, "share": 50}, "added_cations_1e14_per_cm2": {"V": 7.26}, "method": "Learned potentials made this structure. NEP89 quenched the two films, and PET-MAD relaxed them, and then, with every mass set to 25 u, melted the middle of the stack at 5000 K, held it at 3200 K for 4.5 ps, cooled it to 1400 K in 9 ps and then to 100 K, and relaxed it. r²SCAN at 500 eV (PAW, Γ point, dipole correction) then relaxed it for up to 12 steps, towards 0.12 eV/Å. Atoms tagged 0 stayed where the potentials put them, and those tagged 2 moved as one body. The undoped stacks' and crystalline oxides' values were calculated beforehand in the DFT code, with the same PAW files. A threshold shift is the vacuum step of a blank, which is the same stack with a layer of HfO₂, less this stack's.", "check_against_measurements": "This method missed its check: for six elements, differences between mean shifts were 0.32 V off, where 0.25 was allowed and predicting no change gives 0.44. That supports a large change's direction, and not its size. The other quantities are unchecked. No measured shift was compared for V.", "limits": "There is no silicon channel, gate metal or fixed charge, and the layer was put at the interface by hand. The potentials have no explicit long-range electrostatics. PET-MAD's energies favour large dipoles more than r²SCAN's do, so it probably exaggerates differences between layers. The slab's free faces can set its gap. The melt's height is fixed by an assumed volume for each oxide, which the added thickness mostly repeats.", "note": "This is one small glass. Its step scatters from glass to glass by 0.6 to 1.2 V, depending on the layer, so only the mean of many is a prediction. A state's shares are as the DFT code divides it among the atoms, and another division would give other shares.", "zero_of_the_shifts": "The blank only adds HfO₂ to HfO₂, which should shift nothing, yet its vacuum step lies 0.26 ± 0.05 V from that of the stack with no layer, for an unknown cause. So the zero of these shifts is unsure by about that much, and those from the blank were mostly more negative than the measured ones.", "threshold_shift_of_all_cells_V": {"mean": -0.254, "standard_error": 0.067, "cells": 125, "mean_from_the_stack_with_no_layer": 0.003}, "r2SCAN": {"vacuum_step_hafnia_less_silica_eV": -1.085, "slab_gap_eV": 1.681, "highest_filled_state_shares": {"O": 0.93, "Si": 0.0, "Hf": 0.06, "V": 0.01}, "lowest_empty_state_shares": {"O": 0.26, "Si": 0.01, "Hf": 0.0, "V": 0.72}, "threshold_shift_V": -0.737, "largest_force_left_eV_per_angstrom": 1.403, "dopants": {"V": {"effective_coordination_number": 4.09, "oxygen_bond_angstrom": 1.731, "share_of_its_oxygens_on_Si": 0.25, "share_of_its_oxygens_on_Hf": 0.39}}, "Si_O_Si_bridges": 44, "oxygens_on_one_Si": 8, "O_O_bonds": 0}, "structure_from_the_learned_potentials": {"cell_angstrom": [10.5, 10.5, 30.0], "elements": "O O Si O O O O O O Si Si Si Si O O Si O Si O O O Si Si O O Si O O Si O O O O Si O Si Si O O Si O O O O O O O O Si O O O Si O O O O Si Si Si Si O Si Si O O O O O Si O O Hf O O Hf O Hf Hf O O O Hf Hf O O Hf O Hf O Hf O O O Hf O Hf O O O O O Hf O O O O O O O O O O O O O O O O Hf O O Hf Hf O O O Hf O O Hf Hf O O O Hf O O Hf Hf O Hf Hf Hf O O O O V O O O V O V O O O O O V O O V V V O V O O O O", "tags": "1100100101001000111011101110101010011110011010010110010101100001001110102121212121212111222222121111122122221112111121111112112222112222122121221111111111111111111111111111", "positions_angstrom": [[9.314, 2.177, 11.82], [4.242, 8.712, 9.772], [0.344, 5.976, 6.165], [9.718, 9.804, 5.353], [4.549, 2.338, 12.978], [4.152, 6.838, 7.852], [7.251, 0.693, 5.238], [8.168, 3.26, 13.843], [0.529, 8.757, 7.472], [6.794, 9.868, 11.323], [0.458, 9.596, 8.844], [3.5, 6.407, 6.425], [4.9, 5.474, 11.298], [6.832, 5.11, 6.715], [0.654, 3.058, 7.896], [5.507, 4.121, 6.583], [6.888, 10.246, 9.741], [9.379, 8.616, 11.167], [8.078, 5.555, 9.107], [6.113, 8.684, 7.857], [2.921, 2.38, 8.774], [4.282, 3.088, 9.341], [7.935, 5.847, 10.664], [4.323, 5.068, 5.968], [0.26, 8.696, 12.018], [1.586, 9.53, 11.593], [5.166, 5.018, 12.821], [5.189, 3.599, 8.091], [1.34, 2.027, 8.879], [5.562, 2.706, 5.711], [6.335, 5.968, 10.785], [8.28, 10.356, 7.441], [6.276, 0.634, 12.144], [6.818, 10.139, 8.124], [4.544, 0.043, 5.321], [4.22, 2.528, 14.554], [4.467, 5.337, 14.236], [5.786, 8.657, 11.716], [9.633, 9.149, 9.651], [5.759, 1.071, 5.875], [3.595, 9.379, 7.472], [3.921, 6.749, 11.422], [4.867, 1.924, 10.314], [9.48, 6.137, 7.094], [4.677, 3.987, 15.099], [8.721, 3.647, 7.445], [3.735, 7.748, 5.463], [1.644, 9.462, 9.968], [0.486, 8.895, 5.838], [0.92, 2.259, 10.419], [8.726, 7.165, 11.08], [1.92, 6.02, 6.642], [4.563, 8.34, 8.276], [6.74, 3.084, 11.599], [1.916, 9.595, 5.393], [4.157, 4.38, 10.352], [0.292, 7.362, 5.268], [4.257, 8.316, 11.318], [5.553, 2.002, 11.774], [8.717, 0.44, 5.969], [3.476, 9.358, 5.843], [0.119, 4.393, 5.686], [10.071, 3.192, 6.68], [8.191, 3.312, 12.227], [9.642, 1.796, 5.968], [0.574, 0.648, 8.468], [3.057, 9.094, 12.095], [1.508, 3.503, 12.46], [2.664, 2.248, 14.728], [8.234, 5.179, 7.582], [8.276, 9.555, 11.869], [5.866, 0.78, 7.471], [6.604, 5.816, 23.236], [0.028, 4.888, 14.404], [4.855, 6.93, 22.945], [6.352, 6.907, 19.399], [6.603, 4.443, 24.708], [4.851, 4.111, 20.6], [1.357, 3.152, 24.336], [6.628, 8.378, 20.857], [3.106, 4.443, 24.707], [6.617, 0.385, 21.096], [8.355, 8.403, 24.332], [3.226, 1.386, 19.125], [1.358, 9.658, 22.749], [10.082, 8.181, 21.238], [8.502, 4.111, 20.64], [2.859, 2.867, 20.483], [3.104, 5.816, 23.233], [3.104, 9.693, 24.708], [10.105, 0.57, 23.232], [10.105, 4.446, 24.708], [3.105, 2.002, 24.762], [6.605, 7.252, 24.76], [1.135, 9.629, 20.657], [1.356, 4.407, 22.752], [10.334, 6.939, 19.598], [7.804, 2.945, 18.453], [0.052, 2.252, 14.078], [3.375, 6.826, 17.223], [4.504, 7.933, 19.619], [8.353, 4.408, 22.753], [8.355, 3.152, 24.335], [5.275, 9.582, 14.169], [10.105, 2.004, 24.76], [3.104, 7.252, 24.758], [4.855, 1.681, 22.945], [10.105, 7.255, 24.76], [6.739, 3.017, 20.844], [6.618, 8.128, 17.607], [7.118, 10.338, 16.107], [8.353, 9.657, 22.748], [0.936, 7.692, 17.644], [10.028, 0.288, 21.159], [4.774, 5.444, 19.171], [3.087, 0.113, 21.007], [8.354, 6.932, 22.944], [3.13, 5.423, 21.107], [6.657, 5.547, 20.965], [6.571, 1.586, 19.413], [1.775, 7.772, 20.152], [1.852, 10.224, 18.733], [1.258, 1.725, 15.978], [6.605, 0.567, 23.235], [2.289, 2.132, 17.578], [2.53, 8.038, 15.023], [10.104, 9.696, 24.701], [1.356, 8.402, 24.332], [4.855, 9.654, 22.751], [1.356, 1.684, 22.945], [8.496, 9.307, 20.645], [1.283, 4.105, 20.693], [4.856, 4.405, 22.75], [6.606, 2.002, 24.761], [6.606, 9.693, 24.707], [4.856, 8.4, 24.334], [10.082, 5.55, 21.138], [8.355, 1.683, 22.944], [3.105, 0.567, 23.236], [3.032, 6.521, 19.194], [1.355, 6.932, 22.943], [4.98, 9.551, 20.667], [10.104, 5.818, 23.236], [4.856, 3.151, 24.334], [8.428, 4.59, 15.96], [2.856, 5.465, 13.965], [8.392, 7.518, 19.394], [9.19, 5.122, 18.827], [8.109, 4.475, 17.636], [8.637, 4.723, 11.6], [4.328, 9.397, 16.578], [10.151, 9.295, 19.136], [1.352, 5.101, 13.202], [4.967, 0.243, 19.038], [9.577, 3.539, 14.932], [9.27, 8.92, 16.862], [4.909, 2.685, 19.086], [0.983, 6.127, 12.076], [4.95, 6.686, 14.953], [1.331, 5.358, 19.135], [5.414, 10.292, 15.57], [1.296, 0.528, 12.253], [10.119, 2.834, 16.429], [3.822, 7.766, 15.884], [0.545, 2.09, 12.111], [7.742, 9.346, 17.392], [7.799, 10.394, 18.826], [0.575, 9.3, 17.635], [6.844, 5.483, 17.856], [5.02, 1.49, 15.508], [10.116, 3.024, 20.573], [0.923, 10.31, 16.227]]}, "structure_after_r2SCAN": {"cell_angstrom": [10.5, 10.5, 30.0], "elements": "O O Si O O O O O O Si Si Si Si O O Si O Si O O O Si Si O O Si O O Si O O O O Si O Si Si O O Si O O O O O O O O Si O O O Si O O O O Si Si Si Si O Si Si O O O O O Si O O Hf O O Hf O Hf Hf O O O Hf Hf O O Hf O Hf O Hf O O O Hf O Hf O O O O O Hf O O O O O O O O O O O O O O O O Hf O O Hf Hf O O O Hf O O Hf Hf O O O Hf O O Hf Hf O Hf Hf Hf O O O O V O O O V O V O O O O O V O O V V V O V O O O O", "tags": "1100100101001000111011101110101010011110011010010110010101100001001110102121212121212111222222121111122122221112111121111112112222112222122121221111111111111111111111111111", "positions_angstrom": [[9.247, 2.054, 11.906], [4.235, 8.66, 9.782], [0.344, 5.976, 6.165], [9.718, 9.804, 5.353], [4.273, 2.148, 12.749], [4.152, 6.838, 7.852], [7.251, 0.693, 5.238], [8.333, 3.3, 13.988], [0.529, 8.757, 7.472], [6.786, 9.764, 11.323], [0.458, 9.596, 8.844], [3.5, 6.407, 6.425], [4.908, 5.359, 11.411], [6.832, 5.11, 6.715], [0.654, 3.058, 7.896], [5.507, 4.121, 6.583], [6.894, 10.19, 9.746], [9.378, 8.523, 11.151], [8.043, 5.504, 9.116], [6.113, 8.684, 7.857], [2.893, 2.38, 8.881], [4.305, 3.056, 9.35], [7.939, 5.735, 10.694], [4.323, 5.068, 5.968], [0.282, 8.558, 11.97], [1.59, 9.427, 11.564], [5.134, 4.907, 12.951], [5.189, 3.599, 8.091], [1.293, 2.048, 8.951], [5.562, 2.706, 5.711], [6.351, 5.826, 10.903], [8.28, 10.356, 7.441], [6.154, 0.478, 12.143], [6.818, 10.139, 8.124], [4.544, 0.043, 5.321], [4.086, 2.051, 14.361], [4.27, 5.028, 14.31], [5.791, 8.535, 11.717], [9.644, 9.105, 9.652], [5.759, 1.071, 5.875], [3.595, 9.379, 7.472], [3.94, 6.647, 11.429], [5.035, 1.888, 10.205], [9.48, 6.137, 7.094], [4.183, 3.561, 14.98], [8.721, 3.647, 7.445], [3.735, 7.748, 5.463], [1.658, 9.411, 9.942], [0.486, 8.895, 5.838], [0.829, 2.258, 10.483], [8.729, 7.069, 11.065], [1.92, 6.02, 6.642], [4.563, 8.34, 8.276], [6.69, 2.95, 11.902], [1.916, 9.595, 5.393], [4.188, 4.282, 10.432], [0.292, 7.362, 5.268], [4.262, 8.21, 11.312], [5.505, 1.876, 11.746], [8.717, 0.44, 5.969], [3.476, 9.358, 5.843], [0.119, 4.393, 5.686], [10.071, 3.192, 6.68], [8.187, 3.223, 12.383], [9.642, 1.796, 5.968], [0.574, 0.648, 8.468], [3.052, 8.981, 12.09], [1.485, 3.35, 12.637], [2.699, 1.375, 14.744], [8.234, 5.179, 7.582], [8.277, 9.467, 11.856], [5.866, 0.78, 7.471], [6.604, 5.388, 23.8], [0.274, 4.501, 14.824], [4.855, 6.501, 23.509], [6.381, 6.544, 19.885], [6.602, 4.015, 25.272], [5.0, 3.826, 21.164], [1.356, 2.724, 24.9], [6.654, 8.006, 21.352], [3.106, 4.015, 25.271], [6.538, 0.037, 21.65], [8.355, 7.974, 24.896], [3.152, 0.884, 19.529], [1.358, 9.229, 23.313], [10.117, 7.748, 21.782], [8.55, 3.756, 21.232], [2.357, 2.196, 20.747], [3.104, 5.388, 23.798], [3.104, 9.265, 25.272], [10.105, 0.141, 23.796], [10.105, 4.017, 25.273], [3.105, 1.574, 25.327], [6.605, 6.824, 25.325], [1.14, 9.206, 21.2], [1.356, 3.979, 23.316], [10.358, 6.522, 20.106], [7.492, 2.443, 18.589], [0.032, 1.984, 14.076], [3.479, 6.721, 17.819], [4.499, 7.47, 20.292], [8.353, 3.979, 23.317], [8.355, 2.724, 24.9], [6.388, 9.139, 14.471], [10.105, 1.576, 25.324], [3.104, 6.824, 25.322], [4.855, 1.253, 23.51], [10.105, 6.827, 25.324], [6.841, 2.655, 21.269], [6.574, 7.914, 18.218], [6.931, 10.33, 16.876], [8.353, 9.229, 23.312], [0.806, 7.251, 18.09], [10.031, -0.156, 21.713], [4.833, 5.036, 19.635], [3.089, -0.369, 21.538], [8.354, 6.504, 23.508], [3.158, 4.891, 21.606], [6.616, 5.175, 21.525], [6.493, 1.194, 19.92], [1.781, 7.362, 20.611], [1.77, 9.82, 19.228], [1.464, 1.131, 16.252], [6.604, 0.138, 23.799], [2.599, 1.528, 17.736], [2.383, 7.49, 15.546], [10.104, 9.267, 25.266], [1.356, 7.974, 24.896], [4.854, 9.226, 23.315], [1.356, 1.256, 23.509], [8.532, 8.866, 21.218], [1.247, 3.683, 21.227], [4.856, 3.977, 23.314], [6.606, 1.574, 25.326], [6.605, 9.265, 25.271], [4.855, 7.972, 24.898], [10.088, 5.167, 21.677], [8.354, 1.255, 23.508], [3.104, 0.138, 23.8], [3.066, 6.098, 19.713], [1.354, 6.504, 23.507], [4.972, 9.165, 21.218], [10.104, 5.389, 23.8], [4.856, 2.723, 24.898], [8.608, 4.046, 16.431], [2.804, 5.525, 13.784], [8.406, 7.015, 19.945], [9.147, 4.495, 19.331], [8.047, 3.998, 18.063], [8.603, 4.571, 11.601], [4.419, 9.101, 16.309], [10.126, 8.822, 19.672], [1.247, 4.93, 13.368], [4.958, -0.201, 19.522], [9.714, 3.187, 15.184], [9.178, 8.762, 17.379], [4.772, 2.262, 19.88], [0.526, 5.89, 12.347], [4.758, 6.17, 15.354], [1.335, 4.96, 19.65], [5.705, 10.046, 15.6], [1.283, 0.408, 12.223], [10.336, 2.251, 16.531], [3.774, 7.371, 16.276], [0.478, 1.951, 12.219], [7.65, 9.172, 17.958], [7.842, 10.044, 19.455], [0.473, 8.868, 18.118], [6.905, 5.176, 18.25], [5.279, 1.134, 14.962], [10.052, 2.6, 21.228], [0.958, 9.798, 16.693]]}, "run_times": ["melt and quench of 2 cells with the learned potential PET-MAD, 64 runs (172 atoms): 2,081 to 5,936 s each on 4 vCPUs (AMD EPYC, Intel Xeon).", "r²SCAN relaxation, 128 runs (172 atoms): 104 to 733 s each on 16 vCPUs (AMD EPYC, Intel Xeon).", "HSE06 single point, 4 runs (172 atoms): 557 to 805 s each on 16 vCPUs (AMD EPYC)."]}